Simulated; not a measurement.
{"formula": "Mg3Pt2Zn", "space_group": "Cmmm", "property": "Bader charges", "method": {"name": "r²SCAN, with Bader's analysis of the density", "program": "our DFT code", "known_error": "In our tests on over 100 crystals, our DFT code's and VASP's mean charges of an element differed by 0.01 e in the median, and by about 0.3 e at most, in perchlorates, where our DFT code's match a calculation with all the electrons."}, "notes": ["A Bader charge is not an oxidation state: in a salt it's usually smaller, and in an alloy it also counts how the atoms share the space.", "Our own script averages the atoms' charges, and gives any maximum of the density on a bond between two like atoms of a non-metal or metalloid to those atoms.", "Electrons between the atoms, as in an electride, count as an atom's unless the density has a maximum there.", "The values leave out spin–orbit coupling."], "structure": {"cell": {"a": 4.304, "b": 12.999, "c": 3.424}, "sites": [["Mg", "2a", 0, 0, 0], ["Mg", "4i", 0, 0.3266, 0], ["Pt", "4j", 0, 0.1603, 0.5], ["Zn", "2c", 0.5, 0, 0.5]], "relaxed_in": "r²SCAN", "starting_structure": "a calculated one from the Alexandria database"}, "values": {"mean_charges_e": {"Mg": 1.61, "Pt": -2.06, "Zn": -0.7}, "mean_basin_volumes_Å3": {"Mg": 5.4, "Pt": 29.3, "Zn": 20.9}}, "ground_state": {"method": "r²SCAN", "program": "our DFT code", "energy_above_hull_meV_per_atom": 70, "magnetic_order": "none"}, "notes_on_the_results": {"notes": ["The remaining notes are on the crystal's structure and ground state.", "Another structure of this formula, one from Alexandria in space group Pnma, lies 38 meV per atom below the crystal."]}, "run_times": {"this_property": ["Our DFT code, r²SCAN single point with Bader charges (6 atoms, 972 k-points): 20 s on 4 vCPUs (Intel Xeon)."]}}